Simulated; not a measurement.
{"formula": "AgNi2GaF8", "space_group": "Cmmm", "property": "Bader charges", "method": {"name": "r²SCAN+U (U = 2.4 eV on Ni), with Bader's analysis of the density", "program": "our DFT code", "known_error": "In our tests on over 100 crystals, our DFT code's and VASP's mean charges of an element differed by 0.01 e in the median, and by about 0.3 e at most, in perchlorates, where our DFT code's match a calculation with all the electrons."}, "notes": ["A Bader charge is not an oxidation state: in a salt it's usually smaller, and in an alloy it also counts how the atoms share the space.", "Our own script averages the atoms' charges, and gives any maximum of the density on a bond between two like atoms of a non-metal or metalloid to those atoms.", "The remaining notes are on the crystal's structure and ground state.", "In our tests on five chlorides and bromides, the gap in r²SCAN with a U was up to 1.5 eV too narrow. We have tested no fluoride, whose gap may be several eV too narrow.", "r²SCAN+U can choose the wrong magnetic order, or give one to a crystal that really has none."], "structure": {"cell": {"a": 6.656, "b": 6.807, "c": 6.489}, "sites": [["Ag", "2a", 0, 0, 0], ["Ni", "4l", 0, 0.5, 0.2528], ["Ga", "2d", 0, 0, 0.5], ["F", "4i", 0, 0.3286, 0], ["F", "4j", 0, 0.2915, 0.5], ["F", "8o", 0.2032, 0, 0.2999]], "relaxed_in": "r²SCAN+U (U = 2.4 eV on Ni)", "starting_structure": "a calculated one from the Alexandria database"}, "values": {"mean_charges_e": {"Ag": 0.8, "Ni": 1.52, "Ga": 2.21, "F": -0.76}, "mean_basin_volumes_Å3": {"Ag": 17.7, "Ni": 9.5, "Ga": 6.6, "F": 13.0}}, "ground_state": {"method": "r²SCAN+U", "program": "our DFT code", "energy_above_hull_meV_per_atom": 85, "magnetic_order": "antiferromagnetic"}, "run_times": {"this_property": ["Our DFT code, r²SCAN+U single point with Bader charges (12 atoms, 256 k-points, spin-polarised): 87 s on 4 vCPUs (AMD EPYC)."]}}